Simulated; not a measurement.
{"formula": "Mn5Fe5Si6", "space_group": "Amm2", "property": "electric field gradients and quadrupole couplings", "method": {"name": "r²SCAN", "program": "dft", "known_error": "In our tests on 74 crystals, none a known magnet or with a U, 83 quadrupole couplings lay typically 10% from the measured ones, but small ones can be far off, and in four salts with nearly degenerate d orbitals Fe's Mössbauer splittings were mostly 1.6 to 3 times too large."}, "notes": ["The gradients are for atoms at rest. Vzz is the tensor's principal value of largest size. A coupling is the size of eQVzz/h, for the isotope's tabulated quadrupole moment Q (Stone, IAEA, INDC(NDS)-0833, 2021). A site's number counts its element's sites in the structure's order.", "The gradients are those of the magnetic state, whose order, uneven filling of the orbitals or slight distortion can give a site a gradient or an asymmetry that the structure's symmetry forbids. Where it makes a site's atoms differ, the largest is given. An NQR line leaves out the hyperfine field of that order, which would split it.", "The remaining notes are on the crystal's structure and ground state.", "r²SCAN puts the magnetic metals Cr, Fe and Co too low in energy beside many of their compounds, so one that has been made can seem unstable, most of all where that element is among its competing phases.", "r²SCAN can give a metal moments that are too large, or that the real one lacks, and can choose the wrong order."], "caution": "Some of these results are doubtful; see the notes after them.", "values": {"sites": {"Mn1": {"Vzz_1e21_V_per_m2": -1.73, "asymmetry": 0.49, "Vzz_axis": "along b (towards a neighbouring Si)", "isotope": "55Mn", "quadrupole_coupling_size_MHz": 13.8, "highest_NQR_line_MHz": 3.98}, "Mn2": {"Vzz_1e21_V_per_m2": -7.42, "asymmetry": 0.28, "Vzz_axis": "along a (towards a neighbouring Mn)", "isotope": "55Mn", "quadrupole_coupling_size_MHz": 59.2, "highest_NQR_line_MHz": 17.5}, "Fe1": {"Vzz_1e21_V_per_m2": 2.56, "asymmetry": 0.18}, "Fe2": {"Vzz_1e21_V_per_m2": 3.51, "asymmetry": 0.95}, "Fe3": {"Vzz_1e21_V_per_m2": -2.2, "asymmetry": 0.28}, "Si1": {"Vzz_1e21_V_per_m2": -4.2, "asymmetry": 0.92}, "Si2": {"Vzz_1e21_V_per_m2": -4.36, "asymmetry": 0.28}, "Si3": {"Vzz_1e21_V_per_m2": 3.77, "asymmetry": 0.89}, "Si4": {"Vzz_1e21_V_per_m2": -3.62, "asymmetry": 0.84}}}, "structure": {"cell": {"a": 4.766, "b": 12.017, "c": 6.709}, "sites": [["Mn", "2a", 0, 0, 0], ["Mn", "8f", 0.2496, 0.165, 0.2717], ["Fe", "2b", 0.5, 0, 0.5679], ["Fe", "4d", 0, 0.1266, 0.6441], ["Fe", "4e", 0.5, 0.1225, 0.8978], ["Si", "2a", 0, 0, 0.3781], ["Si", "2b", 0.5, 0, 0.1772], ["Si", "4d", 0, 0.1993, 0.9676], ["Si", "4e", 0.5, 0.2002, 0.5738]], "relaxed_in": "r²SCAN", "starting_structure": "a calculated one from the Alexandria database"}, "ground_state": {"method": "r²SCAN", "program": "dft", "energy_above_hull_meV_per_atom": 93, "magnetic_order": "ferromagnetic"}, "notes_on_the_results": {"notes": ["By Löwdin's projections, Mn1's d orbitals hold 5.78 electrons, and dxy + dx²−y² − (dxz + dyz)/2 − dz² is −0.02, with z along the axis of Vzz; Mn2's d orbitals hold 6.04 electrons, and dxy + dx²−y² − (dxz + dyz)/2 − dz² is −0.10, with z along the axis of Vzz. These counts move charge from anions to cations, so they compare only between sites with like neighbours, and to about 0.03 electron. A positive imbalance makes Vzz more positive, but uneven p orbitals, which aren't counted, often outweigh it.", "At Fe1, Fe2, Fe3, Si1, Si2, Si3 and Si4, a coarser mesh of k-points may change the gradient by up to a quarter, or by 0.04 × 10²¹ V/m² where it is small.", "Where the asymmetry is near 1, Vzz's sign and axis say little.", "The remaining notes are on the crystal's structure and ground state.", "Another structure of this formula, one from the Materials Project in space group Amm2 too but with its atoms arranged differently, lies 83 meV per atom below the crystal."]}, "run_times": {"this_property": ["r²SCAN single point with electric field gradients, 2 runs (16 atoms, spin-polarised): 72 s (480 k-points) and 2.1 min (960 k-points) on 16 vCPUs (AMD EPYC).", "r²SCAN single point (16 atoms, 480 k-points, spin-polarised): 2.1 min on 16 vCPUs (AMD EPYC).", "Together these used 87 vCPU-minutes."]}}